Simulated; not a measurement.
{"formula": "BaPd2SnP", "space_group": "P4/nmm", "property": "relaxed structure and formation energy", "method": {"name": "r²SCAN", "program": "dft", "known_error": "On compounds other than oxides and halides in our tests, it missed measured formation enthalpies by 0.06 eV per atom and volumes by 1.6% on average. Its competing phases and elements may have used any of our builds. Put on one zero, their energies agreed within 0.13 meV per atom in nine of ten, but about one magnetic run in fifty ended in another state."}, "notes": ["A learned potential took the relaxation's first steps, and DFT finished it. No distortion of lower symmetry was looked for, except any that an order of spins or orbitals brings, so the crystal may be unstable against one.", "The values with spin–orbit coupling rest on a further run, with no atom moved. All the others leave it out.", "The hull is built from a list of measured and predicted phases of these elements, in the same method. Most of those were relaxed by a learned potential and then loosely by DFT, which in a few left the potential's cell as it was.", "In our tests the cohesive energies of 22 transition metals missed by 0.4 eV per atom on average, and a compound carries its elements' errors in proportion.", "The states at the Fermi level are averaged over about 0.1 eV.", "A label such as Pd1 counts that element's sites, in the structure's order.", "Our list of phases has no other structure of this formula, so none was compared.", "r²SCAN puts grey tin, the reference for Sn, about 0.1 eV per atom too far below white tin, the metal (against the real difference in Mehl et al., arXiv:2010.07168). So a metal's formation energy can be about 0.1 eV too high for each Sn atom, as our fit to measured intermetallics also finds, with a wide scatter. That changes its energy above the hull only where elemental Sn is a competing phase."], "values": {"formation_energy_eV_per_atom": -0.785, "energy_above_hull_meV_per_atom": 80, "cohesive_energy_eV_per_atom": 4.16, "band_gap_eV": 0.0, "states_at_fermi_level_per_eV_per_atom": 0.51, "unenhanced_sommerfeld_coefficient_mJ_per_K2_per_mol_of_atoms": 1.19, "density_g_per_cm3": 7.73, "volume_Å3_per_atom": 21.48, "magnetic_order": "none", "formation_energy_with_spin_orbit_eV_per_atom": -0.783, "band_gap_with_spin_orbit_eV": 0.0, "states_at_fermi_level_with_spin_orbit_per_eV_per_atom": 0.5, "dimensions_of_bonding": 3, "is_polar": false, "nearest_neighbours_Å": {"Pd–P": 2.48, "Pd–Sn": 2.78, "Ba–Pd": 3.32}, "neighbours": {"Ba": "8 Pd (4 at 3.32 and 4 at 3.41 Å), 5 P (4 at 3.41 and 1 at 3.65 Å) and 4 Sn at 3.65 Å", "Pd1": "4 P at 2.55 Å, 4 Pd at 3.17 Å and 4 Ba at 3.32 Å [PdP₄ tetrahedron, angles 103 to 124°]", "Pd2": "1 P at 2.48 Å, 4 Sn at 2.78 Å and 4 Ba at 3.41 Å", "Sn": "4 Pd at 2.78 Å, 4 Sn at 3.17 Å and 4 Ba at 3.65 Å [distorted cuboctahedron]", "P": "5 Pd (1 at 2.48 and 4 at 2.55 Å) and 4 Ba at 3.41 Å"}, "lowest_mixture_of_other_formulas": [{"formula": "BaPdP", "space_group": "P2_1/c", "share_of_atoms": 0.6, "formation_energy_eV_per_atom": -1.107, "structure_is_from": "the Materials Project"}, {"formula": "PdSn", "space_group": "Pnma", "share_of_atoms": 0.4, "formation_energy_eV_per_atom": -0.503, "structure_is_from": "the Materials Project"}], "energy_above_that_mixture_meV_per_atom": 80}, "structure": {"origin_choice": 2, "cell": {"a": 4.49, "c": 10.657}, "sites": [["Ba", "2c", 0.25, 0.25, 0.2295], ["Pd", "2a", 0.75, 0.25, 0], ["Pd", "2c", 0.25, 0.25, 0.6542], ["Sn", "2b", 0.75, 0.25, 0.5], ["P", "2c", 0.25, 0.25, 0.887]], "relaxed_in": "r²SCAN", "before_relaxation": {"source": "a calculated one from the Open Quantum Materials Database", "space_group": "P4/nmm", "origin_choice": 2, "cell": {"a": 4.519, "c": 10.762}, "sites": [["Ba", "2c", 0.25, 0.25, 0.2295], ["Pd", "2a", 0.75, 0.25, 0], ["Pd", "2c", 0.25, 0.25, 0.6559], ["Sn", "2b", 0.75, 0.25, 0.5], ["P", "2c", 0.25, 0.25, 0.8865]]}}, "notes_on_the_results": {"notes": ["Through its 5 P, Ba shares faces with 4 Pd, edges with 8 Ba, and corners with 4 Ba (Ba–P–Ba 137°) and 13 Pd. Through its 4 P, Pd1 shares faces with 4 Ba, edges with 4 Pd, and corners with 8 Ba and 8 Pd (Pd–P–Pd 118 to 124°). Through its 1 P, Pd2 shares corners with 5 Ba and 4 Pd (Pd–P–Pd 118°). That count leaves out Sn.", "The formation energy is relative to bcc Ba, fcc Pd (ferromagnetic in r²SCAN, unlike the real metal; the moments lower that metal by about 10 meV per Pd atom), grey Sn and black P (measured enthalpies usually start from red P or else from white P, which lies higher).", "No lower state came from starting with parallel or opposed spins."]}, "run_times": {"relaxation_and_ground_state": ["The learned potential PET-MAD, first guess at the structure, which DFT may not use (10 atoms): 10 s on 4 vCPUs (AMD EPYC).", "r²SCAN single point, 8 runs: from 18 s (10 atoms, 75 k-points, spin-polarised) to 47 s (20 atoms, 72 k-points, spin-polarised, light settings) on 4 vCPUs (Intel Xeon), summing to 4.0 min.", "r²SCAN single point, 2 runs (20 atoms, 72 k-points, spin-polarised, light settings): 27 to 38 s each on 16 vCPUs (Intel Xeon).", "r²SCAN relaxation (10 atoms, 192 k-points, 5 steps): 17 s on 16 vCPUs (Intel Xeon).", "r²SCAN single point with band energies (10 atoms, 216 k-points, bands at 121 k-points): 13 s on 16 vCPUs (Intel Xeon).", "r²SCAN single point with density of states (10 atoms, 147 k-points, 1,176-point k-mesh for the density of states): 14 s on 16 vCPUs (Intel Xeon).", "r²SCAN+SOC single point with density of states (10 atoms, 147 k-points, 1,176-point k-mesh for the density of states): 46 s on 16 vCPUs (Intel Xeon).", "Together these used 58 vCPU-minutes."]}}